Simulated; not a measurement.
{"formula": "Co3RuAl4", "space_group": "P4/mmm", "property": "magnetic ground state among collinear orders", "method": {"name": "r²SCAN", "program": "dft", "known_error": "On metals of V to Ni other than oxides and halides in our tests, it told rightly whether a magnet has a net moment or is an antiferromagnet in 82 of 96, made strong magnets' net moments 14% too large on average, and gave moments to 13 of 22 that have no magnetic order. Its competing phases and elements may have used any of our builds. Put on one zero, their energies agreed within 0.13 meV per atom in nine of ten, but about one magnetic run in fifty ended in another state."}, "notes": ["The moments are spins alone, and a site's is that within a sphere whose radius is about 0.4 of its atom's shortest bond.", "A label such as Co1 counts that element's sites, in the structure's order.", "r²SCAN puts the magnetic metals Cr, Fe and Co too low in energy beside many of their compounds, so one that has been made can seem unstable, most of all where that element is among its competing phases.", "Plain r²SCAN's moments in the antiferromagnetic metals that we tested were about right where the measured ones are large, but 1 to 2 μB too high where those are about 2 μB or less. Plain r²SCAN also gives moments, small or large, to many metals that have no magnetic order."], "caution": "Some of these results are doubtful; see the notes after them.", "structure": {"cell": {"a": 2.887, "c": 11.433}, "sites": [["Co", "1a", 0, 0, 0], ["Co", "2g", 0, 0, 0.2428], ["Ru", "1b", 0, 0, 0.5], ["Al", "2h", 0.5, 0.5, 0.1227], ["Al", "2h", 0.5, 0.5, 0.3679]], "relaxed_in": "r²SCAN", "starting_structure": "a calculated one from the Alexandria database"}, "values": {"magnetic_order": "antiferromagnetic", "kind_of_order_is_decided_in_this_method": true, "net_moment_μB_per_formula_unit": 0.0, "site_moments_μB": {"Co1": [0.67, -0.67], "Co2": [0.59, -0.59], "Ru": [0.04, -0.04]}, "list_of_orders": [{"order": "the ground state's order (spins opposed in all of the Co1–Co2 pairs at 2.77 Å, half of the Co1–Co1 pairs at 2.88 Å and none of the Co2–Co2 pairs at 5.88 Å)", "energy_meV_per_magnetic_atom": -8.4}, {"order": "spins opposed in all of the Co1–Co2 pairs at 2.77 Å, half of the Co1–Co1 pairs at 2.88 Å and all of the Co2–Co2 pairs at 5.88 Å", "energy_meV_per_magnetic_atom": -8.2}, {"order": "spins opposed in none of the Co1–Co2 pairs at 2.77 Å, half of the Co1–Co1 pairs at 2.88 Å and all of the Co2–Co2 pairs at 5.88 Å (0.4 μB on Co)", "energy_meV_per_magnetic_atom": -0.6}, {"order": "spins opposed in all of the Co1–Co2 pairs at 2.77 Å, none of the Co1–Co1 pairs at 2.88 Å and none of the Co2–Co2 pairs at 5.88 Å (0.3 to 0.5 μB on Co)", "energy_meV_per_magnetic_atom": 0}]}, "ground_state": {"method": "r²SCAN", "program": "dft", "energy_above_hull_meV_per_atom": 16}, "notes_on_the_results": {"notes": ["By their coarse meshes of k-points, the list's energies can be several meV off.", "Spins are opposed in all of the Co1–Co2 pairs at 2.78 Å and in half of the Co1–Co1 pairs at 2.89 Å.", "This is the lowest state found from 14 collinear starts. The list's distances and energies, per Co, are from rougher runs with fewer k-points, on the structure relaxed from parallel spins. With the two compared states relaxed and with the full k-points, this state lies 12.7 meV per Co below the state that parallel spins led to. Some spins of a parallel start turned over by themselves, so there is no relaxed parallel state to compare with. The list leaves out further states, from +0.3 up.", "In its magnetic order, a distortion strains the crystal by up to 0.9%, which is averaged out in the structure that is given."]}}